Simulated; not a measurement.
{"formula": "CrMnIr4Ga2", "space_group": "P4/mmm", "property": "Mössbauer parameters", "of": {"nucleus": "193Ir"}, "method": {"name": "r²SCAN", "program": "dft", "known_error": "These runs use the DFT code's usual PAW data, as the ground state did."}, "notes": ["The hyperfine field rests on the calculated magnetic order, leaves out its orbital and dipolar parts, which can be as large, and isn't given as a value. It has hardly been tested at this nucleus, and may be several times off.", "Spin–orbit coupling is left out, which can move the gradients at and beside Ir. In our tests it moved some heavy elements' by next to nothing, and Bi's in Bi₂Se₃ by over half.", "The gradients are those of the magnetic state, whose order, uneven filling of the orbitals or slight distortion can give a site a gradient or an asymmetry that the structure's symmetry forbids.", "Where the asymmetry is near 1, the signs and Vzz's axis say little.", "A range runs over a site's atoms, which the magnetic state makes differ.", "The remaining notes are on the crystal's structure and ground state.", "r²SCAN can give a metal moments that are too large, or that the real one lacks, and can choose the wrong order."], "caution": "The crystal's structure or ground state is in some doubt; see the notes after the results.", "structure": {"cell": {"a": 4.266, "c": 6.074}, "sites": [["Cr", "1a", 0, 0, 0], ["Mn", "1d", 0.5, 0.5, 0.5], ["Ir", "4i", 0, 0.5, 0.2458], ["Ga", "1b", 0, 0, 0.5], ["Ga", "1c", 0.5, 0.5, 0]], "relaxed_in": "r²SCAN", "starting_structure": "a calculated one from the Open Quantum Materials Database"}, "values": {"sites": {"Ir": {"isomer_shift_mm_per_s": {"from": -0.64, "to": -0.62}, "quadrupole_splitting_mm_per_s": {"from": -0.78, "to": 0.84}, "Vzz_1e21_V_per_m2": {"from": -4.45, "to": 5.07}, "asymmetry": {"from": 0.54, "to": 0.91}, "contact_hyperfine_field_T": null}}}, "ground_state": {"method": "r²SCAN", "program": "dft", "energy_above_hull_meV_per_atom": 0, "magnetic_order": "ferrimagnetic"}, "notes_on_the_results": {"notes": ["The parameters are for atoms at rest. Velocities are for the γ ray of 73 keV. The splitting has the sign of eQVzz, for the ground level's tabulated quadrupole moment Q of +751 mb (Stone, IAEA, INDC(NDS)-0833, 2021).", "At Ir the calculation gives a contact hyperfine field of −60.0 to −50.0 T, counted as positive along the crystal's net spin moment.", "By Löwdin's projections in the DFT code, Ir's d orbitals hold 8.11 electrons, and dxy + dx²−y² − (dxz + dyz)/2 − dz² is +0.08, with z along the axis of Vzz. These counts move charge from anions to cations, so they compare only between sites with like neighbours, and to about 0.03 electron. A positive imbalance makes Vzz more positive, but uneven p orbitals, which aren't counted, often outweigh it.", "The isomer shift is against Ir metal, from the density at the nucleus by a straight line that is fitted to the measured shifts of 7 sites. So few sites make the known error itself unsure, and five of them are complex ions, which we calculated in salts of our own choice.", "The remaining notes are on the crystal's structure and ground state.", "In its magnetic order, a distortion shifts atoms by up to 0.01 Å, which is averaged out in the structure that is given."]}, "run_times": {"this_property": ["r²SCAN single point with electric field gradients (32 atoms, 216 k-points, spin-polarised): 4.8 min on 16 vCPUs (Intel Xeon).", "r²SCAN single point with electric field gradients on a coarser k-mesh as a check (32 atoms, 128 k-points, spin-polarised): 4.2 min on 16 vCPUs (Intel Xeon).", "r²SCAN single point (32 atoms, 192 k-points, spin-polarised): 2.4 min on 16 vCPUs (AMD EPYC).", "Together these used 3.0 vCPU-hours."]}}